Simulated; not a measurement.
{"series": "recombinative desorption, as the cover of the other sites changes (reaction: H* + H* → H₂(g); crystal: Si; face: (001)-2×1; a guest atom: with one Ge atom just under the site; at the two atoms of one dimer (Si–H and Si–H))", "what_changes": "the cover of the other sites", "about": "These values are gathered from the members' own records, and the series may have further members that aren't given here. A pair of members is compared in the methods that have both. The methods disagree on it if two put it in opposite orders, each by more than any stated margin, and it's otherwise too close to tell if one is within that margin. Signs are counted likewise. A percentage is null where the mean size is within the margin. Agreement between methods doesn't show that they're right.", "quantities": [{"quantity": "the barrier from the lowest earlier minimum on the surface to the saddle, in eV", "methods_and_checks": [{"for": ["H"], "about": "Plane-wave PAW DFT on slabs in the DFT code, with no zero-point terms. A learned potential proposed the structures, r²SCAN+rVV10 converged them, and any other method is a single point on those. This sort of step missed our check against measurements. Against 6 measured barriers to the desorption of H₂ from Si, Ge and diamond, and of HCl and HBr from Ge, with zero-point terms added and the lowest of our mechanisms for each, r²SCAN+rVV10 was off by 0.33 eV on average (15% of their mean size), and too high in 4. On the same structures the error was 0.34 eV (15%) in HSE06-D3(BJ), 0.43 eV (19%) in rev-vdW-DF2, 0.49 eV (21%) in RPBE. Of 8 differences over 0.3 eV between those cases, r²SCAN+rVV10 had the right sign in 8, and was off by 0.63 eV (39%) on average. Most of the references rest on desorption peaks with an assumed prefactor, and are uncertain by about 15%. The largest misses, on diamond, are each for one mechanism. RPBE has no dispersion term, so can put a state that dispersion binds, as it does a large adsorbed molecule, far too high. The methods' agreement is therefore also counted without it. A value “on a cluster” is a hybrid's on the slab, corrected to the named method on a cluster that is cut from it, and so isn't independent of that hybrid's."}, {"for": ["none"], "about": "Plane-wave PAW DFT on slabs in the DFT code, with no zero-point terms. A learned potential proposed the structures, r²SCAN+rVV10 converged them, and any other method is a single point on those. This sort of step missed our check against measurements. Against 6 measured barriers to the desorption of H₂ from Si, Ge and diamond, and of HCl and HBr from Ge, with zero-point terms added and the lowest of our mechanisms for each, r²SCAN+rVV10 was off by 0.33 eV on average (15% of their mean size), and too high in 4. On the same structures the error was 0.34 eV (15%) in HSE06-D3(BJ), 0.43 eV (19%) in rev-vdW-DF2, 0.49 eV (21%) in RPBE. Of 8 differences over 0.3 eV between those cases, r²SCAN+rVV10 had the right sign in 8, and was off by 0.63 eV (39%) on average. Most of the references rest on desorption peaks with an assumed prefactor, and are uncertain by about 15%. The largest misses, on diamond, are each for one mechanism. RPBE has no dispersion term, so can put a state that dispersion binds, as it does a large adsorbed molecule, far too high. The methods' agreement is therefore also counted without it."}], "members": [{"member": "H", "r²SCAN+rVV10": 2.68, "CCSD(T) on a cluster": 2.93, "HSE06-D3(BJ)": 2.64, "rev-vdW-DF2": 2.51, "RPBE": 2.53, "ωB97M-V": 2.92}, {"member": "none", "r²SCAN+rVV10": 2.48, "HSE06-D3(BJ)": 2.44, "rev-vdW-DF2": 2.32, "RPBE": 2.33}], "agreement": {"margin": 0.03, "all methods but CCSD(T) on a cluster and RPBE": {"on_each_member's_sign": {"agree": 2, "disagree": 0}, "on_each_pair's_order": {"agree": 1, "disagree": 0}}, "all methods": {"on_each_member's_sign": {"agree": 2, "disagree": 0}, "on_each_pair's_order": {"agree": 1, "disagree": 0}}, "HSE06-D3(BJ) against r²SCAN+rVV10": {"on_each_member's_sign": {"agree": 2, "disagree": 0}, "on_each_pair's_order": {"agree": 1, "disagree": 0}, "mean_difference": -0.04, "mean_absolute_difference_as_percent_of_the_mean_size": 1.6, "mean_absolute_difference_in_changes_between_members_as_percent_of_their_mean_size": 0.0}, "rev-vdW-DF2 against r²SCAN+rVV10": {"on_each_member's_sign": {"agree": 2, "disagree": 0}, "on_each_pair's_order": {"agree": 1, "disagree": 0}, "mean_difference": -0.165, "mean_absolute_difference_as_percent_of_the_mean_size": 6.4, "mean_absolute_difference_in_changes_between_members_as_percent_of_their_mean_size": 5.0}, "RPBE against r²SCAN+rVV10": {"on_each_member's_sign": {"agree": 2, "disagree": 0}, "on_each_pair's_order": {"agree": 1, "disagree": 0}, "mean_difference": -0.15, "mean_absolute_difference_as_percent_of_the_mean_size": 5.8, "mean_absolute_difference_in_changes_between_members_as_percent_of_their_mean_size": 0.0}}}, {"quantity": "the largest rise on the whole way from the reactants to the products, any desorption included, in eV", "methods_and_checks": [{"for": ["H"], "about": "Plane-wave PAW DFT on slabs in the DFT code, with no zero-point terms. A learned potential proposed the structures, r²SCAN+rVV10 converged them, and any other method is a single point on those. This sort of step missed our check against measurements. Against 6 measured barriers to the desorption of H₂ from Si, Ge and diamond, and of HCl and HBr from Ge, with zero-point terms added and the lowest of our mechanisms for each, r²SCAN+rVV10 was off by 0.33 eV on average (15% of their mean size), and too high in 4. On the same structures the error was 0.34 eV (15%) in HSE06-D3(BJ), 0.43 eV (19%) in rev-vdW-DF2, 0.49 eV (21%) in RPBE. Of 8 differences over 0.3 eV between those cases, r²SCAN+rVV10 had the right sign in 8, and was off by 0.63 eV (39%) on average. Most of the references rest on desorption peaks with an assumed prefactor, and are uncertain by about 15%. The largest misses, on diamond, are each for one mechanism. RPBE has no dispersion term, so can put a state that dispersion binds, as it does a large adsorbed molecule, far too high. The methods' agreement is therefore also counted without it. A value “on a cluster” is a hybrid's on the slab, corrected to the named method on a cluster that is cut from it, and so isn't independent of that hybrid's."}, {"for": ["none"], "about": "Plane-wave PAW DFT on slabs in the DFT code, with no zero-point terms. A learned potential proposed the structures, r²SCAN+rVV10 converged them, and any other method is a single point on those. This sort of step missed our check against measurements. Against 6 measured barriers to the desorption of H₂ from Si, Ge and diamond, and of HCl and HBr from Ge, with zero-point terms added and the lowest of our mechanisms for each, r²SCAN+rVV10 was off by 0.33 eV on average (15% of their mean size), and too high in 4. On the same structures the error was 0.34 eV (15%) in HSE06-D3(BJ), 0.43 eV (19%) in rev-vdW-DF2, 0.49 eV (21%) in RPBE. Of 8 differences over 0.3 eV between those cases, r²SCAN+rVV10 had the right sign in 8, and was off by 0.63 eV (39%) on average. Most of the references rest on desorption peaks with an assumed prefactor, and are uncertain by about 15%. The largest misses, on diamond, are each for one mechanism. RPBE has no dispersion term, so can put a state that dispersion binds, as it does a large adsorbed molecule, far too high. The methods' agreement is therefore also counted without it."}], "members": [{"member": "H", "r²SCAN+rVV10": 2.68, "CCSD(T) on a cluster": 2.93, "HSE06-D3(BJ)": 2.64, "rev-vdW-DF2": 2.51, "RPBE": 2.53, "ωB97M-V": 2.92}, {"member": "none", "r²SCAN+rVV10": 2.48, "HSE06-D3(BJ)": 2.44, "rev-vdW-DF2": 2.32, "RPBE": 2.33}], "agreement": {"margin": 0.03, "all methods but CCSD(T) on a cluster and RPBE": {"on_each_member's_sign": {"agree": 2, "disagree": 0}, "on_each_pair's_order": {"agree": 1, "disagree": 0}}, "all methods": {"on_each_member's_sign": {"agree": 2, "disagree": 0}, "on_each_pair's_order": {"agree": 1, "disagree": 0}}, "HSE06-D3(BJ) against r²SCAN+rVV10": {"on_each_member's_sign": {"agree": 2, "disagree": 0}, "on_each_pair's_order": {"agree": 1, "disagree": 0}, "mean_difference": -0.04, "mean_absolute_difference_as_percent_of_the_mean_size": 1.6, "mean_absolute_difference_in_changes_between_members_as_percent_of_their_mean_size": 0.0}, "rev-vdW-DF2 against r²SCAN+rVV10": {"on_each_member's_sign": {"agree": 2, "disagree": 0}, "on_each_pair's_order": {"agree": 1, "disagree": 0}, "mean_difference": -0.165, "mean_absolute_difference_as_percent_of_the_mean_size": 6.4, "mean_absolute_difference_in_changes_between_members_as_percent_of_their_mean_size": 5.0}, "RPBE against r²SCAN+rVV10": {"on_each_member's_sign": {"agree": 2, "disagree": 0}, "on_each_pair's_order": {"agree": 1, "disagree": 0}, "mean_difference": -0.15, "mean_absolute_difference_as_percent_of_the_mean_size": 5.8, "mean_absolute_difference_in_changes_between_members_as_percent_of_their_mean_size": 0.0}}}, {"quantity": "the reaction energy, in eV", "methods_and_checks": [{"for": ["H"], "about": "Plane-wave PAW DFT on slabs in the DFT code, with no zero-point terms. A learned potential proposed the structures, r²SCAN+rVV10 converged them, and any other method is a single point on those. This sort of step missed our check against measurements. Against 6 measured barriers to the desorption of H₂ from Si, Ge and diamond, and of HCl and HBr from Ge, with zero-point terms added and the lowest of our mechanisms for each, r²SCAN+rVV10 was off by 0.33 eV on average (15% of their mean size), and too high in 4. On the same structures the error was 0.34 eV (15%) in HSE06-D3(BJ), 0.43 eV (19%) in rev-vdW-DF2, 0.49 eV (21%) in RPBE. Of 8 differences over 0.3 eV between those cases, r²SCAN+rVV10 had the right sign in 8, and was off by 0.63 eV (39%) on average. Most of the references rest on desorption peaks with an assumed prefactor, and are uncertain by about 15%. The largest misses, on diamond, are each for one mechanism. RPBE has no dispersion term, so can put a state that dispersion binds, as it does a large adsorbed molecule, far too high. The methods' agreement is therefore also counted without it. A value “on a cluster” is a hybrid's on the slab, corrected to the named method on a cluster that is cut from it, and so isn't independent of that hybrid's."}, {"for": ["none"], "about": "Plane-wave PAW DFT on slabs in the DFT code, with no zero-point terms. A learned potential proposed the structures, r²SCAN+rVV10 converged them, and any other method is a single point on those. This sort of step missed our check against measurements. Against 6 measured barriers to the desorption of H₂ from Si, Ge and diamond, and of HCl and HBr from Ge, with zero-point terms added and the lowest of our mechanisms for each, r²SCAN+rVV10 was off by 0.33 eV on average (15% of their mean size), and too high in 4. On the same structures the error was 0.34 eV (15%) in HSE06-D3(BJ), 0.43 eV (19%) in rev-vdW-DF2, 0.49 eV (21%) in RPBE. Of 8 differences over 0.3 eV between those cases, r²SCAN+rVV10 had the right sign in 8, and was off by 0.63 eV (39%) on average. Most of the references rest on desorption peaks with an assumed prefactor, and are uncertain by about 15%. The largest misses, on diamond, are each for one mechanism. RPBE has no dispersion term, so can put a state that dispersion binds, as it does a large adsorbed molecule, far too high. The methods' agreement is therefore also counted without it."}], "members": [{"member": "H", "r²SCAN+rVV10": 2.21, "CCSD(T) on a cluster": 2.26, "HSE06-D3(BJ)": 2.18, "rev-vdW-DF2": 1.94, "RPBE": 1.83, "ωB97M-V": 2.37}, {"member": "none", "r²SCAN+rVV10": 2.08, "HSE06-D3(BJ)": 2.02, "rev-vdW-DF2": 1.8, "RPBE": 1.65}], "agreement": {"margin": 0.03, "all methods but CCSD(T) on a cluster and RPBE": {"on_each_member's_sign": {"agree": 2, "disagree": 0}, "on_each_pair's_order": {"agree": 1, "disagree": 0}}, "all methods": {"on_each_member's_sign": {"agree": 2, "disagree": 0}, "on_each_pair's_order": {"agree": 1, "disagree": 0}}, "HSE06-D3(BJ) against r²SCAN+rVV10": {"on_each_member's_sign": {"agree": 2, "disagree": 0}, "on_each_pair's_order": {"agree": 1, "disagree": 0}, "mean_difference": -0.045, "mean_absolute_difference_as_percent_of_the_mean_size": 2.1, "mean_absolute_difference_in_changes_between_members_as_percent_of_their_mean_size": 23.1}, "rev-vdW-DF2 against r²SCAN+rVV10": {"on_each_member's_sign": {"agree": 2, "disagree": 0}, "on_each_pair's_order": {"agree": 1, "disagree": 0}, "mean_difference": -0.275, "mean_absolute_difference_as_percent_of_the_mean_size": 12.8, "mean_absolute_difference_in_changes_between_members_as_percent_of_their_mean_size": 7.7}, "RPBE against r²SCAN+rVV10": {"on_each_member's_sign": {"agree": 2, "disagree": 0}, "on_each_pair's_order": {"agree": 1, "disagree": 0}, "mean_difference": -0.405, "mean_absolute_difference_as_percent_of_the_mean_size": 18.9, "mean_absolute_difference_in_changes_between_members_as_percent_of_their_mean_size": 38.5}}}]}